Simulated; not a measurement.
{"formula": "ZnSb2Te", "space_group": "R3m", "property": "dielectric response", "method": {"name": "r²SCAN perturbation theory for the field, and r²SCAN+rVV10 finite displacements for the vibrations, at 0 K", "program": "dft", "known_error": "In our tests against measurements, in r²SCAN, electronic permittivities were typically 5% off (81 crystals)."}, "notes": ["The remaining notes are on the crystal's structure and ground state.", "Without spin–orbit coupling, a narrow gap in r²SCAN+rVV10 of a compound of Sb, Te, Hg or Tl can be too wide as well as too narrow."], "caution": "Some of these results are doubtful; see the notes after them.", "values": {"static_permittivity": null, "electronic_permittivity": null, "ionic_permittivity": null, "refractive_index": null, "principal_refractive_indices": null, "birefringence": null, "reflectance_below_the_gap": null, "electronic_polarisability_Å3_per_formula_unit": null, "static_permittivity_tensor": null, "electronic_permittivity_tensor": null, "born_charges_e": null, "infrared_active_frequencies_cm-1": null, "permittivity_that_each_adds": null, "other_optical_frequencies_cm-1": null, "highest_polar_longitudinal_frequency_cm-1": null}, "structure": {"cell": {"a": 4.241, "c": 23.973}, "sites": [["Zn", "3a", 0, 0, 0], ["Sb", "3a", 0, 0, 0.1126], ["Sb", "3a", 0, 0, 0.8432], ["Te", "3a", 0, 0, 0.6296]], "relaxed_in": "r²SCAN+rVV10", "starting_structure": "a calculated one from the Alexandria database"}, "ground_state": {"method": "r²SCAN+rVV10", "program": "dft", "energy_above_hull_meV_per_atom": 89, "magnetic_order": "none"}, "notes_on_the_results": {"notes": ["The numbers that follow are only as calculated, and are too unsure to count as results. In r²SCAN+rVV10 the gap is only 0.08 eV, under our limit of 0.1 eV, below which the response to a field may not be converged.", "Electronic permittivity ε∞, with the ions held: 15.17 in the plane of a and b and 15.88 along c, with a mean of 15.41. Well below the gap and above the vibrations, the mean gives a refractive index of 3.925, and the birefringence is 0.090, with the higher index for a field along c. The least direct gap is only 0.39 eV in r²SCAN+rVV10, whose gaps are usually too narrow, so the electronic permittivity and the figures that grow with it may be too large. In our tests r²SCAN's ε∞ was 7% above measurement in GaAs, but 29% in Cu₂O, whose band edge has d states.", "Born charges in e, as means over directions: Zn +1.94 (principal values +1.76, +1.76 and +2.31), Sb1 −0.27 (principal values −0.37, −0.37 and −0.06), Sb2 +1.13 (principal values +0.78, +1.31 and +1.31), Te −2.80. For a shift and a field along c they are +2.31, −0.06, +0.78 and −3.02.", "Static permittivity, with the ions free and the cell held: 18.6 in the plane of a and b and 20.6 along c, with a mean of 19.3. Of the 3.88 that the ions add to the mean permittivity, 1.44 comes from the vibration at 36 cm⁻¹ (kinetic energy 44% Sb, 35% Te and 21% Zn), 1.00 from that at 86 cm⁻¹ (64% Te and 36% Sb) and 0.74 from that at 189 cm⁻¹ (64% Zn and 35% Te). The polar vibrations' mean frequency, weighted by what each adds and taken over inverse squares, is 55 cm⁻¹.", "Optical vibrations at Γ, without the longitudinal shift, in cm⁻¹: 36* (×2), 86*, 150*, 160* (×2), 189* (×2), 201*. Those marked * are infrared-active. The lowest optical vibration's kinetic energy is 44% Sb, 35% Te and 21% Zn, and the highest one's 95% Sb. With the field that a long polar wave brings, the highest frequency in any direction is 202 cm⁻¹.", "Spin–orbit coupling closes the gap in r²SCAN+rVV10, so these values, which leave it out, may be far off."]}, "run_times": {"this_property": ["r²SCAN+rVV10 finite-difference Γ-point phonons with their ground state (4 atoms, 392 k-points): 26 s on 16 vCPUs (Intel Xeon).", "r²SCAN DFPT permittivity and Born charges with their ground state (4 atoms, 392 k-points, 5,292-point k-mesh for the density and further k-points of its own for the field's response): 1.8 min on 16 vCPUs (Intel Xeon).", "Together these used 36 vCPU-minutes."]}}